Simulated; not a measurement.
{"formula": "NaLiAg2Cl6", "space_group": "C2/c", "property": "Bader charges", "method": {"name": "r²SCAN+rVV10, with Bader's analysis of the density", "program": "our DFT code", "known_error": "In our tests on over 100 crystals, our DFT code's and VASP's mean charges of an element differed by 0.01 e in the median, and by about 0.3 e at most, in perchlorates, where our DFT code's match a calculation with all the electrons."}, "notes": ["Sites are numbered by element in the order of the structure's list, and are given only where an element's atoms differ by 0.05 e or more.", "A Bader charge is not an oxidation state: in a salt it's usually smaller, and in an alloy it also counts how the atoms share the space.", "Our own script averages the atoms' charges, and gives any maximum of the density on a bond between two like atoms of a non-metal or metalloid to those atoms.", "Electrons between the atoms, as in an electride, count as an atom's unless the density has a maximum there."], "caution": "The crystal's structure or ground state is in some doubt; see the notes after the results.", "structure": {"cell": {"a": 13.172, "b": 7.894, "c": 9.944, "beta": 113}, "sites": [["Na", "4e", 0, 0.2333, 0.25], ["Li", "4e", 0, 0.7195, 0.25], ["Ag", "8f", 0.1677, 0.043, 0.0822], ["Cl", "8f", 0.0045, 0.2196, 0.9877], ["Cl", "8f", 0.1404, 0.4938, 0.3158], ["Cl", "8f", 0.1639, -0.0111, 0.3303]], "relaxed_in": "r²SCAN+rVV10", "starting_structure": "a calculated one from the Alexandria database"}, "values": {"mean_charges_e": {"Na": 0.87, "Li": 0.91, "Ag": 0.81, "Cl": -0.57}, "charges_of_unlike_sites_e": {"Cl1": -0.61, "Cl2": -0.58, "Cl3": -0.52}, "mean_basin_volumes_Å3": {"Na": 8.4, "Li": 3.6, "Ag": 19.6, "Cl": 30.7}}, "ground_state": {"method": "r²SCAN+rVV10", "program": "our DFT code", "energy_above_hull_meV_per_atom": 75, "magnetic_order": "none"}, "notes_on_the_results": {"notes": ["The remaining notes are on the crystal's structure and ground state.", "The crystal's relaxation moved far from the starting structure.", "The ground state's bands, in r²SCAN+rVV10, touch or overlap only slightly, and that functional can close a real gap."]}, "run_times": {"this_property": ["Our DFT code, r²SCAN+rVV10 single point with Bader charges (20 atoms, 192 k-points): 38 s on 16 vCPUs (Intel Xeon)."]}}